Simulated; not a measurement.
{"reaction": "TeHF → TeH + F", "what": "Loss of F from fluorohydridotellurium as a radical, in the gas", "about": "Each species is calculated as one uncharged molecule in vacuum, in its lowest form found, whatever its form in a real solid, liquid or vapour. Molecules are chosen to fill series, and some have never been made.", "series": ["Loss of F from MHF as a radical, in the gas", "Loss of X from TeHX as a radical, in the gas", "Loss of F from TeFZ as a radical, in the gas"], "method": {"program": "The DFT code, in Gaussian basis sets, with all electrons and scalar relativity (X2C).", "structures": "Shapes, conformers and spins were searched with the learned potential OrbMol-v2. The lowest few of each spin were then relaxed in PBE0-D3(BJ), which also gave the harmonic vibrations. That used x2c-TZVPPall on C and H, and the energies' basis on other atoms.", "energies": "Single points on those structures, each with a search for lower electronic states, in x2c-TZVPPall (quadruple zeta from K on) with added diffuse functions, and with no counterpoise correction. Open shells are unrestricted, and so is a singlet where that lowers it. Each species has the spin that is lowest in ωB97M-V, which is the main method. ωB97M(2) is a double hybrid.", "CCSD(T)": "On restricted Hartree–Fock orbitals, in x2c-TZVPPall, plus MP2's change on going to x2c-QZVPPall with added diffuse functions. Hf to Hg instead have cc-pwCVTZ-PP and cc-pwCVQZ-PP, with core potentials. The valence is correlated, with any shells just under it, and the rest is frozen. It isn't extrapolated to a complete basis.", "thermal_terms": "An ideal gas at 1 bar, of rigid rotors with PBE0-D3(BJ)'s unscaled harmonic vibrations. The entropy of modes under about 100 cm⁻¹ is damped by Grimme's formula. Only one conformer counts, so entropies and free energies of floppy molecules are rough. All the methods share these terms, and the spin–orbit shift.", "charges_and_bond_orders": "Intrinsic charges and spin populations come from the DFT code's own form of intrinsic atomic orbitals, and bond orders are Wiberg–Mayer indices in similar orbitals.", "spin_orbit_coupling": "Its shift is that of self-consistent two-component PBE0, in a triple-zeta basis with spin–orbit core potentials on heavy atoms. A light degenerate radical has its first-order lowering instead, and a free F, Cl or Br atom has its hydride's shift plus that lowering (an atom's from the DFT code's built-in PBE atom)."}, "check_against_measurements": "On 36 measured main-group bond enthalpies (nearly all to H, halogens or alkyls, and none of them to Ga or In), ωB97M-V is off by a mean of 10 kJ/mol (3.1%), and passes the marks that were set beforehand. Its changes between like molecules are 18% off, and 40 of the 40 clear ones have the right sign. The other methods' mean errors are PBE0-D3(BJ) 4.7% on 39, r²SCAN-D4 5.4% on 39, ωB97M(2) 3.3%, CCSD(T) 3.3% on 38. Cases that the two ωB97M functionals were probably fitted to don't count for those.", "check_of_the_search": "Of 139 random reactions that were searched again, with 2.5 times the effort and other random starts, 0 of 263 species and 2 of 32 saddles came out over 4 kJ/mol lower. The largest fall in a barrier was 41 kJ/mol (13%). The reaction enthalpies moved by a mean of 0.1 kJ/mol (0.04%). That leaves out 1 whose repeat hadn't ended.", "doubts": ["TeH has a degenerate ground state, whose spin–orbit lowering (about 22 kJ/mol to first order) is treated only roughly, and may be missed in part or wholly. Every method shares that error."], "products_less_reactants": {"enthalpy_at_298_K_kJ_per_mol": {"ωB97M-V": 331.1, "PBE0-D3(BJ)": 324.4, "r²SCAN-D4": 331.4, "ωB97M(2)": 332.1, "CCSD(T)": 325.9}, "agreement": "The 5 values agree on its sign. They span 8 kJ/mol, or 2% of ωB97M-V's.", "its_parts_kJ_per_mol": {"ωB97M-V electronic energy": 358.3, "spin–orbit shift": -24.0, "PBE0-D3(BJ) zero-point energy": -7.9, "heating to 298 K": 4.6}, "PBE0-D3(BJ)_entropy_at_298_K_J_per_mol_K": 110, "ωB97M-V_Gibbs_energy_at_1_bar_kJ_per_mol": {"298 K": 298, "500 K": 275, "700 K": 252}, "D3(BJ)_dispersion's_part_of_PBE0's_value_kJ_per_mol": 1.5}, "the_broken_bond_in_PBE0-D3(BJ)": {"ligand": "F", "distances_Å": {"Te–F": 1.909}, "bond_order": 0.68, "relaxed_force_constant_N_per_m": 380, "ligand's_intrinsic_charge_e": -0.56, "ligand's_Bader_charge_e": -0.67, "electronic_energy_to_part_the_unrelaxed_fragments_kJ_per_mol": 351, "their_relaxation_afterwards_kJ_per_mol": {"the rest": 0, "the ligand": 0}}, "ceilings_on_the_rate": {"method": "A rough ceiling, as no path was searched: the equilibrium constant, times the rate at which the two products would rejoin if every collision of hard spheres 5 Å across did so, and at most kT/h. A barrier to rejoining, a change of spin or the need to line up makes the real rate lower, perhaps by powers of ten. It's the forward rate alone, in the high-pressure limit, so a small molecule at a reactor's pressure can be far slower, and a surface far faster. The rates aren't checked against measurements, and an error of 10 kJ/mol changes one 8-fold at 300 °C. The methods share their entropies, whose error can be tenfold too, and isn't in the spread.", "200 °C": {"log10_of_the_rate_per_s": {"ωB97M-V": -20.8, "PBE0-D3(BJ)": -20.0, "r²SCAN-D4": -20.8, "ωB97M(2)": -20.9, "CCSD(T)": -20.2}, "spread_across_methods_in_powers_of_ten": 0.9, "in_ωB97M-V": {"set_by": "the products' parting", "ΔH_kJ_per_mol": 333, "log10_of_the_prefactor_of_exp(−ΔH/RT)_per_s": 15.9}}, "300 °C": {"log10_of_the_rate_per_s": {"ωB97M-V": -14.4, "PBE0-D3(BJ)": -13.8, "r²SCAN-D4": -14.4, "ωB97M(2)": -14.5, "CCSD(T)": -13.9}, "spread_across_methods_in_powers_of_ten": 0.7, "in_ωB97M-V": {"set_by": "the products' parting", "ΔH_kJ_per_mol": 333, "log10_of_the_prefactor_of_exp(−ΔH/RT)_per_s": 16.0}}, "400 °C": {"log10_of_the_rate_per_s": {"ωB97M-V": -9.9, "PBE0-D3(BJ)": -9.4, "r²SCAN-D4": -10.0, "ωB97M(2)": -10.0, "CCSD(T)": -9.5}, "spread_across_methods_in_powers_of_ten": 0.6, "in_ωB97M-V": {"set_by": "the products' parting", "ΔH_kJ_per_mol": 333, "log10_of_the_prefactor_of_exp(−ΔH/RT)_per_s": 15.9}}}, "species": [{"species": "TeHF", "name": "fluorohydridotellurium", "formula": "HFTe", "spin": "singlet", "starts_relaxed": {"by the learned potential": 8, "by DFT, until clearly higher": 3}, "in_PBE0-D3(BJ)": {"bonds_to_the_centre": [{"ligand": "H", "count": 1, "distances_Å": {"Te–H": 1.663}, "bond_order": 0.97, "relaxed_force_constant_N_per_m": 269, "ligand's_intrinsic_charge_e": -0.02}, {"ligand": "F", "count": 1, "distances_Å": {"Te–F": 1.909}, "bond_order": 0.68, "relaxed_force_constant_N_per_m": 380, "ligand's_intrinsic_charge_e": -0.56}], "angles_degrees": {"F–Te–H": [93]}, "centre's_charge_e": {"intrinsic": 0.58, "Bader": 0.89}, "dipole_moment_D": 2.1, "highest_filled_level_eV": -6.7, "orbital_gap_eV": 4.14, "zero_point_energy_kJ_per_mol": 20.7, "entropy_at_298_K_J_per_mol_K": 261, "strongest_harmonic_infrared_bands_[cm⁻¹,km/mol]": [[623, 72], [705, 4], [2140, 43]], "atoms_Å": "Te 0.000 0.000 0.000; H 0.112 -1.525 0.651; F 1.887 0.283 0.059"}}, {"species": "TeH", "name": "tellurium monohydride", "formula": "HTe", "spin": "doublet", "⟨S²⟩_in_ωB97M-V": 0.753, "starts_relaxed": {"by the learned potential": 8, "by DFT, until clearly higher": 1}, "in_PBE0-D3(BJ)": {"bonds_to_the_centre": [{"ligand": "H", "count": 1, "distances_Å": {"Te–H": 1.659}, "bond_order": 1.0, "relaxed_force_constant_N_per_m": 273, "ligand's_intrinsic_charge_e": 0.0}], "centre's_charge_e": {"intrinsic": 0.0, "Bader": 0.21}, "centre's_intrinsic_spin_population": 1.03, "dipole_moment_D": 0.15, "highest_filled_level_eV": -6.45, "orbital_gap_eV": 2.22, "zero_point_energy_kJ_per_mol": 12.9, "entropy_at_298_K_J_per_mol_K": 213, "strongest_harmonic_infrared_bands_[cm⁻¹,km/mol]": [[2153, 36]], "atoms_Å": "Te 0.000 0.000 0.000; H -0.089 0.366 1.616"}}, {"species": "F", "name": "fluorine atom", "formula": "F", "smiles": "[F]", "spin": "doublet", "⟨S²⟩_in_ωB97M-V": 0.752}], "run_times": ["search over shapes, conformers and spins, with the learned potential OrbMol-v2, 2 runs (2 to 3 atoms): 10 to 12 s each on 4 vCPUs (AMD EPYC).", "PBE0-D3(BJ) relaxations and vibrations, in the DFT code, 3 runs (1 to 3 atoms): 4 to 63 s each on 4 vCPUs (AMD EPYC, Intel Xeon).", "single points in four functionals, with PBE0's charges and bond orders, in the DFT code, 3 runs (1 to 3 atoms): 3 to 37 s each on 4 vCPUs (AMD EPYC).", "PBE0 single points without and with spin–orbit coupling, in the DFT code, 3 runs (2 to 3 atoms): 3 to 9 s each on 4 vCPUs (AMD EPYC).", "CCSD(T) in a triple-zeta basis, and MP2 in a quadruple-zeta one, in the DFT code, 3 runs (1 to 3 atoms): 4 to 8 s each on 4 vCPUs (AMD EPYC).", "PBE0-D3(BJ) single points of the two unrelaxed fragments, in the DFT code (2 atoms): 6 s on 4 vCPUs (AMD EPYC)."]}